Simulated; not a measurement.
{"formula": "La6IrAu2", "space_group": "P2_1/c", "property": "orbital make-up of the electronic states", "method": {"name": "r²SCAN, with Löwdin's projections of the states", "program": "our DFT code", "known_error": "In our tests on 61 crystals, our DFT code and VASP agreed within 0.05 eV on a centre and 1 point on a share nine times in ten, but another choice of orbitals often changes a share by 10 to 60% of itself, and typically moves a centre by 0.1 eV, or by 0.3 for an early metal's d and 0.7 for a metal's p."}, "notes": ["Our DFT code projects the states on free atoms' orbitals, made orthogonal by Löwdin's method, and our own script averages over energy, so counts and shares are approximate.", "The values leave out spin–orbit coupling."], "caution": "Some of these results are doubtful; see the notes after them.", "values": {"filled_shells": null, "shares_at_the_fermi_level_percent": null}, "structure": {"cell": {"a": 7.16, "b": 7.623, "c": 12.49, "beta": 120.28}, "sites": [["La", "4e", 0.1063, 0.0383, 0.2538], ["La", "4e", 0.2468, 0.6834, 0.0712], ["La", "4e", 0.3738, 0.1933, 0.0634], ["Ir", "2a", 0, 0, 0], ["Au", "4e", 0.325, 0.1032, 0.7734]], "relaxed_in": "r²SCAN", "starting_structure": "a calculated one from the Alexandria database"}, "ground_state": {"method": "r²SCAN", "program": "our DFT code", "energy_above_hull_meV_per_atom": 41, "magnetic_order": "ferromagnetic", "kind_of_order_is_decided_in_this_method": false}, "notes_on_the_results": {"notes": ["A run for this analysis departs from the ground state's: a moment differs by 0.45 μB. So one of the two isn't converged, or they are in different states. For that reason its figures, which follow, don't count as the crystal's values. Filled states per atom, of the shells that this analysis covers, with their centre, and in brackets their mean energies around the 10% and the 90% mark: La 5d, 2.2 electrons at −1.64 eV (−4.50 to −0.19); La 4f, 0.1 electrons at −1.91 eV (−4.69 to −0.14); Ir 5d, 7.9 electrons at −3.18 eV (−3.39 to −2.82); Au 5d, 9.5 electrons at −5.08 eV (−5.23 to −4.91). Energies are from the Fermi level, and states are counted down to −12 eV, or −17 for La 5d. A shell may have gaps between its marks, and a little weight in a distant band can pull either one far out. The d shell of La is wide enough to take in part of its neighbours' states, so its count can be too high. The f shell of La is empty in the free atom, so what is counted in it is mixed in from other states, and depends much on the projection.", "A run for this analysis departs from the ground state's: a moment differs by 0.45 μB. So one of the two isn't converged, or they are in different states. For that reason its figures, which follow, don't count as the crystal's values. States at the Fermi level, per eV and per atom of each element: La 5d 1.097, La 4f 0.116, Ir 5d 0.198 and Au 5d 0.057. So the states there are 73% La 5d, 8% La 4f, 2% Ir 5d, 1% Au 5d and 16% in other orbitals. The d shell of La is wide enough to take in part of its neighbours' states, so its share can be too high. The f shell of La is empty in the free atom, so its share depends much on the projection. All the states, of both spins, per eV and atom: 1.007 at the Fermi level. Below it they average 1.040 over 0.3 eV and 0.820 over 1.5 eV, and above it 1.087 and 1.507. Within 1.5 eV of the Fermi level, and averaged over about 0.1 eV, that density is highest (1.93) at the upper end of that range. It is lowest (0.64) at −0.90 eV.", "The remaining notes are on the crystal's structure and ground state.", "The magnetic order is undecided, since a rougher run with opposed spins, which are slight within the atomic spheres, ended near or below parallel spins and wasn't followed up. DFT often gives a metal weak moments that the real one lacks, so this one's may not be real."]}, "run_times": {"this_property": ["Our DFT code, r²SCAN single point with density of states, 2 runs (18 atoms, 486-point k-mesh for the density of states, spin-polarised): 13 min (100 k-points) and 22 min (280 k-points) on 16 vCPUs (Intel Xeon)."]}}